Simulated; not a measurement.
{"material": "amorphous Al₆₄Ti₁₆Hf₁₃La₇ oxide", "family": "amorphous high-κ oxides", "design": {"base": "Al", "second": "Hf", "second_percent": 13, "third": "Ti", "third_percent": 16, "fourth": "La", "fourth_percent": 7, "nitrogen": 0}, "nominal_atomic_percent": {"Al": 24.2, "Hf": 4.91, "La": 2.65, "O": 62.19, "Ti": 6.05}, "method": "One cell of this glass, which learned potentials quenched from the melt and DFT then relaxed. One cell's values scatter about the glass's. Springs kept the hot anions from pairing. So fast a quench leaves more disorder than a real glass has, and the composition may really crystallise or unmix. VASP then calculated the cells in r²SCAN+rVV10 at one k-point, without spin. A cell counts as relaxed if no force is over 0.15 eV/Å. A learned potential proposes how the ions follow a strain or a field, and directions in which it slides are pinned. That can leave one cell's modulus a fifth too high. The moduli are Voigt's averages, an upper bound. Neighbours are counted within 1.32 times the cation's usual distance to its three nearest anions, and their means are over the cations. The mean bond length averages each kind of bond's median. The formation energy is from the elements' crystals and molecules, whose runs had their own cutoff and k-meshes, with no correction. The electrons' responses are plain r²SCAN's. The spectrum is of independent electrons on a finer mesh, with the empty bands raised by HSE06's shift. Tauc's line is fitted where α is 30,000 to 200,000 per cm, and no gap is given where it ends well below the cells' lowest transitions. The index is at 633 nm, from ε∞ in a finite field, with that spectrum's dispersion.", "check_against_measurements": {"summary": "Against measurements on dense films and bulk glasses of oxides and oxynitrides, this method's mean error, and its root-mean-square error in a change, were: density 1% low and 5% (45 cases); Young's modulus 18% low and 21% (29 cases); index 1% high and 3% (34 cases); dielectric constant κ 3% low and 37% (76 cases); Tauc gap 13% low and 23% (31 cases, and 1 with no value). Over amorphous materials of all sorts, they were 1% high and 2% for 50 bond lengths, and 1% high and 13% for 53 coordination numbers. No formation energy or thermal conductivity was compared.", "properties": {"density": {"bar": "met", "least_change_taken_as_resolved": "12%"}, "Young's modulus": {"bar": "missed, with an error in a change of 21% (23% among films), against a bar of 11% and 64% for predicting no change", "least_change_taken_as_resolved": "26%"}, "refractive index": {"bar": "missed, with an error in a change of 4.1% among films, against a bar of 3.5% and 19% for predicting no change", "least_change_taken_as_resolved": "7%"}, "dielectric constant κ": {"bar": "missed, with an error in a change of 37% (45% among films), against a bar of 15% and 90% for predicting no change", "least_change_taken_as_resolved": "57%"}, "Tauc gap": {"bar": "missed, with an error in a change of 23%, against a bar of 9% and 39% for predicting no change", "least_change_taken_as_resolved": "26%"}, "mean bond length": {"bar": "missed, with an error in a change of 2.7% among films, against a bar of 2% and 22% for predicting no change", "least_change_taken_as_resolved": "4%"}, "mean coordination number": {"bar": "missed, with an error in a change of 13% (15% among films), against a bar of 10% and 69% for predicting no change", "least_change_taken_as_resolved": "17%"}}}, "atoms_in_the_cell": {"Al": 24, "Hf": 5, "La": 2, "O": 61, "Ti": 6}, "density_g_per_cm3": 4.798, "youngs_modulus_gpa": 165.324, "mean_coordination": 5.514, "mean_bond_length_angstrom": 1.958, "formation_energy_ev_per_atom": -3.353, "static_dielectric_constant": 14.512, "refractive_index": 1.922, "tauc_gap_ev": 4.485, "bulk_modulus_gpa": 139.508, "shear_modulus_gpa": 63.464, "electronic_dielectric_constant": 3.591, "hse06_gap_between_levels_at_gamma_ev": 4.285, "failures": [], "structure_from_the_learned_potential": {"cubic_cell_side_angstrom": 10.226, "positions_angstrom": {"Al": [[6.601, 7.978, 6.207], [7.527, 6.256, 3.351], [6.791, 3.713, 5.001], [9.085, 9.909, 0.8], [6.207, 9.448, 9.303], [0.36, 1.363, 2.782], [1.08, 9.905, 5.298], [0.69, 1.823, 7.232], [8.89, 6.249, 6.011], [6.622, 8.263, 1.706], [8.34, 1.953, 9.073], [3.653, 8.071, 0.493], [5.009, 5.465, 3.346], [9.055, 3.846, 7.359], [5.941, 3.911, 8.225], [5.696, 6.639, 9.05], [8.965, 6.96, 8.91], [1.955, 6.874, 4.801], [6.415, 1.205, 6.403], [3.556, 2.768, 2.099], [2.493, 5.854, 2.579], [5.446, 1.812, 0.074], [1.725, 9.508, 1.808], [4.191, 4.813, 6.296]], "Hf": [[3.637, 7.902, 7.174], [3.651, 1.398, 7.79], [7.864, 0.143, 3.99], [3.496, 4.907, 10.18], [8.806, 9.674, 7.217]], "La": [[7.937, 4.491, 0.629], [4.157, 9.741, 4.05]], "O": [[9.787, 3.316, 9.43], [5.357, 5.436, 7.484], [5.152, 4.578, 4.894], [5.964, 6.76, 2.563], [4.934, 8.011, 5.631], [3.898, 6.968, 9.022], [3.42, 9.012, 2.066], [1.523, 7.411, 7.953], [9.99, 2.913, 1.782], [1.372, 0.998, 1.347], [3.554, 6.5, 3.836], [3.062, 6.516, 1.039], [2.873, 6.039, 6.309], [9.699, 6.346, 0.226], [0.394, 6.406, 5.631], [4.733, 0.715, 6.276], [7.517, 6.918, 4.988], [7.267, 0.507, 8.179], [7.144, 2.222, 0.167], [8.285, 7.686, 7.091], [9.547, 5.632, 7.777], [1.078, 5.109, 1.767], [7.446, 9.406, 0.42], [4.655, 2.864, 8.984], [0.628, 3.66, 6.775], [2.529, 3.185, 0.659], [1.832, 4.606, 4.13], [2.181, 8.987, 0.017], [9.599, 0.895, 9.862], [9.175, 5.503, 3.073], [8.241, 7.591, 2.297], [5.869, 8.212, 7.962], [3.314, 3.28, 6.506], [7.083, 9.728, 5.884], [2.145, 4.857, 8.718], [2.278, 8.55, 5.46], [0.408, 2.519, 4.147], [4.918, 0.437, 9.312], [0.532, 10.101, 7.247], [9.572, 8.664, 8.952], [1.272, 7.186, 3.126], [7.661, 3.745, 8.52], [7.112, 1.84, 4.734], [9.012, 0.546, 2.433], [5.429, 8.172, 0.3], [7.395, 6.502, 9.459], [3.166, 2.176, 3.705], [9.117, 1.918, 7.312], [8.26, 4.499, 5.846], [0.106, 8.783, 1.406], [6.156, 2.945, 6.694], [9.486, 9.809, 5.191], [2.971, 9.636, 7.864], [6.861, 4.54, 3.283], [6.378, 9.465, 3.062], [1.849, 1.269, 5.938], [1.762, 1.792, 8.655], [4.823, 1.751, 1.647], [5.51, 4.98, 9.95], [3.941, 4.517, 2.209], [1.356, 10.186, 3.539]], "Ti": [[1.235, 5.441, 7.334], [0.868, 2.365, 0.063], [2.172, 2.935, 4.972], [10.035, 6.968, 1.89], [1.262, 8.982, 8.681], [0.231, 4.189, 3.069]]}}, "structure_relaxed_by_dft": {"cubic_cell_side_angstrom": 10.216, "positions_angstrom": {"Al": [[6.606, 7.984, 6.203], [7.528, 6.262, 3.347], [6.776, 3.718, 5.004], [9.079, 9.899, 0.79], [6.201, 9.431, 9.294], [0.362, 1.355, 2.776], [1.078, 9.888, 5.294], [0.688, 1.816, 7.221], [8.88, 6.247, 6.019], [6.617, 8.264, 1.704], [8.323, 1.959, 9.077], [3.652, 8.054, 0.482], [5.013, 5.459, 3.347], [9.05, 3.834, 7.355], [5.932, 3.908, 8.225], [5.691, 6.638, 9.054], [8.957, 6.971, 8.895], [1.956, 6.86, 4.798], [6.406, 1.219, 6.394], [3.547, 2.761, 2.098], [2.492, 5.835, 2.582], [5.442, 1.796, 0.086], [1.737, 9.501, 1.793], [4.184, 4.805, 6.299]], "Hf": [[3.647, 7.886, 7.16], [3.649, 1.386, 7.796], [7.856, 0.153, 3.987], [3.49, 4.904, 10.171], [8.8, 9.7, 7.225]], "La": [[7.911, 4.499, 0.634], [4.146, 9.743, 4.038]], "O": [[9.777, 3.312, 9.404], [5.344, 5.439, 7.488], [5.143, 4.58, 4.897], [5.966, 6.752, 2.547], [4.941, 8.017, 5.623], [3.888, 6.962, 9.019], [3.423, 8.985, 2.058], [1.509, 7.392, 7.955], [9.998, 2.902, 1.774], [1.383, 0.995, 1.342], [3.551, 6.483, 3.838], [3.051, 6.51, 1.043], [2.87, 6.033, 6.308], [9.701, 6.353, 0.213], [0.392, 6.39, 5.626], [4.725, 0.719, 6.272], [7.52, 6.92, 4.985], [7.246, 0.517, 8.183], [7.135, 2.22, 0.186], [8.284, 7.686, 7.096], [9.538, 5.626, 7.775], [1.085, 5.087, 1.752], [7.437, 9.399, 0.422], [4.655, 2.851, 8.984], [0.618, 3.645, 6.765], [2.533, 3.168, 0.652], [1.821, 4.608, 4.121], [2.193, 8.985, 0.007], [9.589, 0.908, 9.856], [9.148, 5.487, 3.008], [8.243, 7.603, 2.298], [5.863, 8.205, 7.953], [3.301, 3.277, 6.501], [7.081, 9.736, 5.885], [2.158, 4.833, 8.69], [2.273, 8.535, 5.465], [0.407, 2.517, 4.133], [4.905, 0.421, 9.314], [0.541, 10.09, 7.237], [9.557, 8.676, 8.951], [1.26, 7.161, 3.128], [7.65, 3.727, 8.508], [7.106, 1.856, 4.724], [9.004, 0.544, 2.425], [5.432, 8.145, 0.295], [7.391, 6.497, 9.452], [3.147, 2.179, 3.704], [9.105, 1.888, 7.306], [8.249, 4.5, 5.845], [0.115, 8.781, 1.392], [6.138, 2.957, 6.686], [9.477, 9.804, 5.187], [2.971, 9.616, 7.858], [6.847, 4.547, 3.288], [6.369, 9.462, 3.063], [1.841, 1.267, 5.924], [1.762, 1.79, 8.641], [4.804, 1.725, 1.654], [5.506, 4.971, 9.946], [3.945, 4.505, 2.204], [1.357, 10.168, 3.531]], "Ti": [[1.233, 5.439, 7.326], [0.869, 2.36, 0.056], [2.156, 2.939, 4.976], [10.031, 6.97, 1.877], [1.265, 8.974, 8.669], [0.226, 4.18, 3.054]]}}, "run_times": ["melt and quench on the learned potential PET-MAD-S 1.6 (with VASP's single points, to correct its pressure), 6 runs (98 to 103 atoms): 3,074 to 3,385 s each on 4 vCPUs (Intel Xeon).", "r²SCAN+rVV10 relaxation in VASP, 6 runs (98 to 103 atoms): 335 to 1,480 s each on 16 vCPUs (AMD EPYC).", "r²SCAN response to a field in VASP, 4 runs (98 to 103 atoms): 1,282 to 2,610 s each on 16 vCPUs (AMD EPYC).", "r²SCAN+rVV10 force constants in VASP, 4 runs (98 to 103 atoms): 525 to 989 s each on 16 vCPUs (AMD EPYC, Intel Xeon).", "r²SCAN+rVV10 elastic constants in VASP, 6 runs (98 to 103 atoms): 1,118 to 3,062 s each on 16 vCPUs (AMD EPYC, Intel Xeon).", "HSE06 levels in VASP, 4 runs (98 to 103 atoms): 150 to 390 s each on 16 vCPUs (AMD EPYC, Intel Xeon).", "r²SCAN optical spectrum in VASP, 4 runs (98 to 103 atoms): 483 to 1,212 s each on 16 vCPUs (AMD EPYC, Intel Xeon)."]}